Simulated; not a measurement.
{"material": "amorphous SiO₂/largely crystalline HfO₂ with an oxide layer of 75% Ba and 25% Mg", "family": "dipole layers between amorphous silica and largely crystalline hafnia", "design": {"dopant": "Ba", "codopant": "Mg", "share": 25}, "added_cations_1e14_per_cm2": {"Ba": 5.44, "Mg": 1.81}, "method": "Learned potentials made this structure. NEP89 quenched the two films, and PET-MAD relaxed them, and then, with every mass set to 25 u, melted the middle of the stack at 5000 K, held it at 3200 K for 4.5 ps, cooled it to 1400 K in 9 ps and then to 100 K, and relaxed it. r²SCAN at 500 eV (PAW, Γ point, dipole correction) then relaxed it for up to 12 steps, towards 0.12 eV/Å. Atoms tagged 0 stayed where the potentials put them, and those tagged 2 moved as one body. The undoped stacks' and crystalline oxides' values were calculated beforehand in the DFT code, with the same PAW files. A threshold shift is the vacuum step of a blank, which is the same stack with a layer of HfO₂, less this stack's.", "check_against_measurements": "This method missed its check: for six elements, differences between mean shifts were 0.32 V off, where 0.25 was allowed and predicting no change gives 0.44. That supports a large change's direction, and not its size. The other quantities are unchecked. No measured shift was compared for Ba.", "limits": "There is no silicon channel, gate metal or fixed charge, and the layer was put at the interface by hand. The potentials have no explicit long-range electrostatics. PET-MAD's energies favour large dipoles more than r²SCAN's do, so it probably exaggerates differences between layers. The slab's free faces can set its gap. The melt's height is fixed by an assumed volume for each oxide, which the added thickness mostly repeats.", "note": "This is one small glass. Its step scatters from glass to glass by 0.6 to 1.2 V, depending on the layer, so only the mean of many is a prediction. A state's shares are as the DFT code divides it among the atoms, and another division would give other shares.", "zero_of_the_shifts": "The blank only adds HfO₂ to HfO₂, which should shift nothing, yet its vacuum step lies 0.26 ± 0.05 V from that of the stack with no layer, for an unknown cause. So the zero of these shifts is unsure by about that much, and those from the blank were mostly more negative than the measured ones.", "threshold_shift_of_all_cells_V": {"mean": -1.314, "standard_error": 0.082, "cells": 126, "mean_from_the_stack_with_no_layer": -1.048}, "r2SCAN": {"vacuum_step_hafnia_less_silica_eV": 0.07, "slab_gap_eV": 3.545, "highest_filled_state_shares": {"Si": 0.0, "O": 0.9, "Hf": 0.04, "Mg": 0.0, "Ba": 0.05}, "lowest_empty_state_shares": {"Si": 0.28, "O": 0.67, "Hf": 0.0, "Mg": 0.02, "Ba": 0.03}, "threshold_shift_V": -1.311, "largest_force_left_eV_per_angstrom": 0.064, "dopants": {"Ba": {"effective_coordination_number": 5.33, "oxygen_bond_angstrom": 2.694, "share_of_its_oxygens_on_Si": 0.65, "share_of_its_oxygens_on_Hf": 0.42}, "Mg": {"effective_coordination_number": 3.65, "oxygen_bond_angstrom": 1.954, "share_of_its_oxygens_on_Si": 1.0, "share_of_its_oxygens_on_Hf": 0.0}}, "Si_O_Si_bridges": 41, "oxygens_on_one_Si": 14, "O_O_bonds": 0}, "structure_from_the_learned_potentials": {"cell_angstrom": [10.5, 10.5, 29.0], "elements": "Si Si O O O O Si Si O Si Si Si O O Si O O O O O Si Si Si O Si Si O O Si Si O Si O O O O O Si Si O O O O O O O O O O O Si O Si O O O Si O O O Si O O O O O O O O Si Si O O O O O Hf Hf Hf O O O Hf O O O O O Hf O Hf O Hf O O O O Hf O O Hf O Hf Hf Hf O O Hf Hf O Hf O O O O O Hf O O O O O Hf Hf Hf O Hf O Hf O O O O O O Hf O O O O O Hf O Hf Mg Ba O O O O Ba Ba O O O Mg Ba Ba Ba O", "tags": "1110111010001000001010101001111100010000111001100100101001011110011001011121111112121222212121211222122211121122221211122121211222111122222211211111111111111111", "positions_angstrom": [[2.394, 2.934, 15.025], [8.47, 0.788, 9.061], [2.152, 5.844, 9.558], [2.651, 1.291, 7.082], [1.539, 1.655, 14.48], [0.064, 8.422, 11.315], [5.821, 8.47, 11.12], [8.625, 1.405, 5.973], [5.757, 4.708, 13.878], [2.862, 2.906, 7.013], [1.826, 6.92, 8.366], [10.411, 3.842, 5.923], [5.552, 7.064, 12.007], [6.499, 3.457, 7.246], [7.624, 4.631, 7.29], [4.256, 3.054, 6.092], [7.015, 5.874, 6.466], [8.949, 10.359, 5.55], [7.122, 7.554, 14.205], [7.37, 8.236, 5.425], [0.536, 9.342, 10.105], [3.783, 0.12, 7.12], [2.697, 4.29, 9.904], [3.461, 9.398, 6.089], [10.46, 1.622, 14.059], [7.291, 8.768, 8.631], [8.755, 1.414, 7.616], [10.374, 2.521, 12.648], [0.62, 5.495, 14.35], [7.964, 3.811, 10.115], [5.877, 2.131, 13.143], [5.822, 8.028, 13.477], [2.096, 7.242, 5.22], [6.136, 8.044, 7.741], [7.091, 1.838, 5.487], [4.171, 1.146, 10.612], [9.135, 4.276, 6.836], [0.604, 6.722, 5.707], [6.324, 7.329, 6.277], [3.176, 3.6, 8.471], [9.929, 0.129, 13.911], [0.572, 5.103, 12.655], [8.136, 2.16, 9.9], [7.843, 4.937, 8.854], [9.776, 2.42, 5.341], [7.06, 8.109, 10.118], [1.22, 8.319, 8.982], [1.421, 3.504, 6.506], [3.222, 7.095, 7.542], [9.306, 4.287, 10.949], [3.409, 7.758, 6.064], [8.639, 8.682, 7.672], [0.194, 3.798, 11.72], [4.869, 7.239, 5.556], [4.35, 8.958, 10.712], [10.0, 7.893, 5.442], [8.78, 8.806, 6.023], [1.927, 10.159, 10.549], [7.026, 10.352, 8.879], [6.625, 3.96, 10.976], [5.329, 3.192, 14.233], [5.769, 2.618, 15.726], [3.906, 4.351, 10.968], [5.224, 0.85, 6.896], [3.758, 9.966, 8.581], [1.436, 4.245, 15.0], [4.435, 8.35, 14.12], [0.204, 5.249, 5.086], [0.657, 6.54, 7.324], [3.514, 10.323, 10.125], [5.748, 2.313, 6.374], [9.768, 10.388, 9.615], [7.764, 1.314, 17.531], [9.108, 5.672, 19.788], [7.902, 2.518, 23.908], [6.18, 9.646, 20.249], [6.034, 2.498, 17.688], [4.402, 4.529, 19.787], [5.49, 7.748, 19.621], [3.84, 6.481, 19.443], [2.467, 0.641, 19.107], [2.652, 6.023, 23.902], [9.508, 7.758, 19.844], [10.343, 2.521, 23.851], [5.629, 4.488, 18.238], [7.904, 6.017, 23.903], [2.645, 9.522, 23.906], [10.297, 7.774, 21.894], [9.048, 7.77, 23.481], [0.132, 7.609, 18.325], [6.461, 9.518, 22.381], [1.042, 2.461, 20.279], [9.049, 0.767, 23.483], [1.104, 6.234, 20.31], [7.574, 4.265, 22.091], [6.45, 2.788, 20.194], [3.684, 3.157, 14.102], [3.795, 0.769, 23.481], [5.047, 0.768, 21.896], [7.576, 0.766, 22.095], [2.19, 2.494, 18.321], [5.048, 7.767, 21.894], [3.795, 7.771, 23.478], [3.798, 4.27, 23.483], [0.243, 0.545, 19.72], [2.377, 8.264, 17.331], [8.092, 9.194, 16.511], [1.212, 6.023, 22.375], [4.408, 0.426, 19.812], [6.255, 5.85, 20.314], [6.462, 6.017, 22.38], [7.575, 7.769, 22.093], [5.047, 4.268, 21.898], [10.299, 0.769, 21.895], [1.013, 9.264, 20.271], [10.344, 6.022, 23.848], [0.306, 4.409, 19.713], [5.47, 0.493, 18.075], [2.477, 4.277, 19.244], [2.325, 7.773, 22.087], [2.326, 0.772, 22.09], [9.617, 5.82, 14.803], [6.46, 2.515, 22.381], [7.35, 9.744, 18.205], [1.209, 9.523, 22.376], [0.298, 1.196, 17.832], [2.172, 7.774, 19.172], [10.339, 9.523, 23.85], [1.212, 2.521, 22.378], [2.65, 2.522, 23.907], [7.815, 3.914, 17.513], [9.181, 3.032, 19.492], [9.084, 9.907, 19.422], [7.66, 7.793, 19.072], [5.086, 9.518, 23.848], [9.048, 4.266, 23.478], [5.092, 2.518, 23.855], [5.094, 6.022, 23.854], [7.897, 9.518, 23.914], [2.326, 4.271, 22.091], [3.757, 9.03, 19.74], [7.606, 4.313, 19.537], [10.298, 4.267, 21.893], [9.397, 2.615, 17.27], [5.26, 2.463, 11.329], [7.514, 0.456, 14.586], [9.545, 2.325, 15.244], [0.485, 3.811, 17.778], [2.911, 2.492, 16.482], [4.219, 2.473, 19.027], [7.256, 6.384, 16.433], [3.947, 9.677, 16.317], [1.369, 3.584, 10.602], [1.431, 6.882, 14.335], [5.667, 8.329, 17.726], [5.419, 5.086, 12.014], [8.89, 6.853, 12.407], [2.443, 7.477, 12.227], [0.137, 8.619, 15.986], [6.362, 9.275, 12.425]]}, "structure_after_r2SCAN": {"cell_angstrom": [10.5, 10.5, 29.0], "elements": "Si Si O O O O Si Si O Si Si Si O O Si O O O O O Si Si Si O Si Si O O Si Si O Si O O O O O Si Si O O O O O O O O O O O Si O Si O O O Si O O O Si O O O O O O O O Si Si O O O O O Hf Hf Hf O O O Hf O O O O O Hf O Hf O Hf O O O O Hf O O Hf O Hf Hf Hf O O Hf Hf O Hf O O O O O Hf O O O O O Hf Hf Hf O Hf O Hf O O O O O O Hf O O O O O Hf O Hf Mg Ba O O O O Ba Ba O O O Mg Ba Ba Ba O", "tags": "1110111010001000001010101001111100010000111001100100101001011110011001011121111112121222212121211222122211121122221211122121211222111122222211211111111111111111", "positions_angstrom": [[2.341, 2.992, 14.93], [8.465, 0.794, 9.067], [2.147, 5.846, 9.544], [2.651, 1.291, 7.082], [1.504, 1.715, 14.35], [0.036, 8.4, 11.275], [5.807, 8.509, 11.107], [8.625, 1.405, 5.973], [5.734, 4.755, 13.803], [2.862, 2.906, 7.013], [1.826, 6.92, 8.366], [10.411, 3.842, 5.923], [5.525, 7.11, 11.984], [6.499, 3.457, 7.246], [7.624, 4.631, 7.29], [4.256, 3.054, 6.092], [7.015, 5.874, 6.466], [8.949, 10.359, 5.55], [7.062, 7.603, 14.19], [7.37, 8.236, 5.425], [0.521, 9.339, 10.092], [3.783, 0.12, 7.12], [2.672, 4.292, 9.893], [3.461, 9.398, 6.089], [10.413, 1.667, 13.972], [7.291, 8.768, 8.631], [8.755, 1.414, 7.616], [10.315, 2.548, 12.558], [0.551, 5.534, 14.299], [7.941, 3.814, 10.113], [5.787, 2.17, 13.087], [5.773, 8.088, 13.462], [2.096, 7.242, 5.22], [6.136, 8.044, 7.741], [7.091, 1.838, 5.487], [4.108, 1.19, 10.561], [9.135, 4.276, 6.836], [0.604, 6.722, 5.707], [6.324, 7.329, 6.277], [3.176, 3.6, 8.471], [9.876, 0.179, 13.826], [0.553, 5.134, 12.6], [8.137, 2.17, 9.889], [7.843, 4.937, 8.854], [9.776, 2.42, 5.341], [7.053, 8.119, 10.114], [1.221, 8.323, 8.962], [1.421, 3.504, 6.506], [3.222, 7.095, 7.542], [9.277, 4.328, 10.917], [3.409, 7.758, 6.064], [8.639, 8.682, 7.672], [0.164, 3.836, 11.674], [4.869, 7.239, 5.556], [4.336, 8.995, 10.705], [10.0, 7.893, 5.442], [8.78, 8.806, 6.023], [1.905, 10.155, 10.532], [7.026, 10.352, 8.879], [6.585, 3.968, 10.932], [5.265, 3.258, 14.165], [5.681, 2.681, 15.647], [3.881, 4.349, 10.949], [5.224, 0.85, 6.896], [3.758, 9.966, 8.581], [1.382, 4.3, 14.943], [4.366, 8.419, 14.054], [0.204, 5.249, 5.086], [0.657, 6.54, 7.324], [3.488, 10.337, 10.118], [5.748, 2.313, 6.374], [9.761, 10.389, 9.596], [7.696, 1.421, 17.404], [9.033, 5.798, 19.634], [7.812, 2.648, 23.778], [6.103, 9.781, 20.123], [5.964, 2.619, 17.614], [4.309, 4.668, 19.662], [5.42, 7.878, 19.498], [3.762, 6.615, 19.308], [2.385, 0.764, 18.993], [2.562, 6.152, 23.772], [9.453, 7.874, 19.719], [10.254, 2.65, 23.721], [5.537, 4.609, 18.12], [7.814, 6.146, 23.773], [2.556, 9.651, 23.776], [10.208, 7.903, 21.764], [8.959, 7.9, 23.351], [0.046, 7.722, 18.18], [6.372, 9.647, 22.251], [0.976, 2.597, 20.145], [8.96, 0.897, 23.353], [1.013, 6.38, 20.176], [7.485, 4.394, 21.961], [6.386, 2.886, 20.057], [3.62, 3.27, 14.005], [3.706, 0.899, 23.351], [4.958, 0.898, 21.766], [7.487, 0.895, 21.965], [2.111, 2.62, 18.219], [4.958, 7.897, 21.764], [3.706, 7.9, 23.348], [3.708, 4.4, 23.352], [0.175, 0.667, 19.605], [2.317, 8.395, 17.201], [8.043, 9.306, 16.422], [1.122, 6.152, 22.245], [4.323, 0.553, 19.708], [6.172, 5.974, 20.182], [6.372, 6.146, 22.25], [7.486, 7.899, 21.963], [4.958, 4.398, 21.768], [10.209, 0.899, 21.765], [0.932, 9.376, 20.135], [10.255, 6.152, 23.718], [0.237, 4.545, 19.579], [5.403, 0.629, 17.986], [2.389, 4.425, 19.098], [2.236, 7.903, 21.957], [2.237, 0.902, 21.959], [9.534, 5.806, 14.719], [6.371, 2.645, 22.251], [7.289, 9.882, 18.108], [1.12, 9.652, 22.246], [0.221, 1.323, 17.722], [2.105, 7.9, 19.039], [10.25, 9.652, 23.72], [1.123, 2.651, 22.248], [2.561, 2.651, 23.777], [7.731, 4.01, 17.422], [9.116, 3.144, 19.374], [9.02, 10.032, 19.304], [7.59, 7.923, 18.962], [4.997, 9.647, 23.718], [8.959, 4.396, 23.348], [5.003, 2.647, 23.725], [5.005, 6.151, 23.724], [7.807, 9.648, 23.784], [2.237, 4.401, 21.961], [3.684, 9.157, 19.605], [7.538, 4.425, 19.449], [10.209, 4.397, 21.762], [9.321, 2.726, 17.172], [5.139, 2.535, 11.305], [7.455, 0.571, 14.555], [9.509, 2.394, 15.143], [0.398, 3.937, 17.646], [2.849, 2.528, 16.38], [4.127, 2.605, 18.952], [7.259, 6.532, 16.464], [3.877, 9.848, 16.238], [1.332, 3.598, 10.549], [1.323, 6.943, 14.281], [5.598, 8.474, 17.611], [5.405, 5.139, 11.956], [8.833, 6.869, 12.425], [2.421, 7.483, 12.223], [0.088, 8.756, 15.879], [6.34, 9.326, 12.402]]}, "run_times": ["melt and quench of 2 cells with the learned potential PET-MAD, 64 runs (160 atoms): 1,938 to 5,224 s each on 4 vCPUs (AMD EPYC, Intel Xeon).", "r²SCAN relaxation, 127 runs (160 atoms): 118 to 1,087 s each on 16 vCPUs (AMD EPYC, Intel Xeon).", "HSE06 single point, 4 runs (160 atoms): 480 to 941 s each on 16 vCPUs (AMD EPYC, Intel Xeon)."]}